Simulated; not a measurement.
{"formula": "CaHfTi2O7", "space_group": "P-1", "property": "point defect", "of": {"defect": "O vacancy", "site": ["O", "2i", 0.0666, 0.2226, 0.7858]}, "method": {"name": "HSE06 supercell at one k-point, with the atoms held where r²SCAN left them after a search in PBEsol, and corrected for its size", "program": "VASP 6.6.1, with our DFT code for the band gap and the permittivities, and pydefect 0.10.1 for the correction", "known_error": "Seven anion vacancies' levels were 0.5 eV from measured ones on average."}, "notes": ["VASP then ran HSE06 on three of the defect's structures and on the perfect cell, with the atoms held. Those are the states that were stable in r²SCAN or might become so, and the hybrid hasn't tested any other charge. The valence-band top is the perfect cell's highest level, moved by r²SCAN's step from its k-point to the true top, and the gap of 4.6 eV is HSE06's by our DFT code. These values leave out spin–orbit coupling, which hardly changes the ground state's gap.", "In such a compound of Ti, HSE06's gap may be too wide as well as too narrow, and the levels' depths err with it.", "The remaining notes are on the crystal's structure and ground state.", "In a wide-gap oxide of Ti, V, Nb, Ta, Mo or W, the gap in r²SCAN is typically 0 to 15% below the measured edge of absorption, by our tests."], "caution": "Some of these results are doubtful; see the notes after them.", "structure": {"cell": {"a": 7.188, "b": 7.216, "c": 11.335, "alpha": 81.03, "beta": 80.87, "gamma": 60.64}, "sites": [["Ca", "2i", 0.0002, 0.2451, 0.0095], ["Ca", "2i", 0.2527, 0.4995, 0.4998], ["Hf", "2i", 0.2544, 0.9989, 0.4756], ["Hf", "2i", 0.4993, 0.7551, 0.9739], ["Ti", "2i", 0.0838, 0.4774, 0.2531], ["Ti", "2i", 0.1272, 0.8768, 0.2454], ["Ti", "2i", 0.3589, 0.6341, 0.7475], ["Ti", "2i", 0.374, 0.1287, 0.7515], ["O", "2i", 0.0381, 0.882, 0.4178], ["O", "2i", 0.0666, 0.2226, 0.7858], ["O", "2i", 0.0775, 0.838, 0.7825], ["O", "2i", 0.1111, 0.3256, 0.4015], ["O", "2i", 0.1655, 0.3927, 0.1032], ["O", "2i", 0.2111, 0.8764, 0.0706], ["O", "2i", 0.2444, 0.4458, 0.7219], ["O", "2i", 0.2991, 0.5553, 0.2784], ["O", "2i", 0.3397, 0.9248, 0.2933], ["O", "2i", 0.3774, 0.1166, 0.5823], ["O", "2i", 0.3798, 0.705, 0.5734], ["O", "2i", 0.3808, 0.1247, 0.9207], ["O", "2i", 0.3841, 0.5344, 0.9163], ["O", "2i", 0.4438, 0.8353, 0.792]], "relaxed_in": "r²SCAN", "starting_structure": "a guess, made by putting other elements into another crystal's structure, and relaxing or resizing it with learned potentials"}, "values": {"host_band_gap_eV": 4.63, "stable_charges": [2, 1, 0], "further_charges_may_be_stable": true, "transition_levels": [{"charges": "+2/+1", "above_valence_band_eV": 3.92, "below_conduction_band_eV": 0.71}, {"charges": "+1/0", "above_valence_band_eV": 4.46, "below_conduction_band_eV": 0.17}]}, "ground_state": {"method": "r²SCAN", "program": "our DFT code", "energy_above_hull_meV_per_atom": 0, "magnetic_order": "none"}, "notes_on_the_results": {"notes": ["Charges from +2 to 0 were calculated, in a supercell of 132 atoms whose images lie 12.4 Å apart. There, at one mean-value k-point, away from Γ, VASP relaxed nine defect structures with PBEsol, and then, with r²SCAN, the best at each charge that the defect held. A relaxation stops, often at its first step in the second functional, once it is predicted to gain under 4 meV more in the first or 8 meV in the second, and that gain is counted. One that runs out of steps may have up to 50 meV left. The size correction (after Kumagai and Oba) uses a static permittivity of 37 to 56 by axis. Of three sites it is on the one that is lowest at a charge of +2, by 0.34 and 0.89 eV in PBEsol. Its other charges were started only there, and on another site its levels may differ. Of the 14 sites that O has, only three were calculated.", "As the Fermi level rises through the gap, the defect's charge goes from +2 to +1, then 0. (+2/+1) lies 3.92 eV above the valence-band top and 0.71 eV below the conduction-band bottom. (+1/0) lies 4.46 eV above the valence-band top and 0.17 eV below the conduction-band bottom. No negative state was found to be stable in the gap.", "Counting from the valence-band top, the study from r²SCAN's energies, in the same gap, has (+2/+1) at 3.72 eV; (+1/0) at 4.44 eV.", "At a charge of +2, one O atom nearby moves 2.3 Å, into the empty site (so that the vacancy is then on that atom's site), and then has 3 Ti at 1.96 to 2.05 Å. At a charge of +1, with one unpaired electron and 61% of the atoms' spin on two Ti, one O atom nearby moves 2.2 Å, into the empty site (so that the vacancy is then on that atom's site), and then has 3 Ti at 1.94 to 2.05 Å. At a charge of 0, its 3 nearest Ti (at first 1.90 to 1.96 Å away) move about 0.05 Å inwards.", "No run was made at a negative charge, since the search stops where PBEsol shows no level of the defect's own for more electrons, so such a state isn't ruled out.", "At a charge of +2 and +1 the vacancy has moved from the site that is named to a neighbouring one, which may be of another kind. Only the nearest neighbours are listed, so longer bonds may be left out."]}, "run_times": {"this_property": ["Our DFT code, r²SCAN single point (44 atoms, 24 k-points): 7 s on 16 vCPUs (AMD EPYC).", "Our DFT code, HSE06 single point with band energies (44 atoms, 12 k-points, bands at 5 k-points): 4.2 min on 16 vCPUs (AMD EPYC).", "Our DFT code, r²SCAN single point with band energies (44 atoms, 48 k-points, bands at 4 k-points): 13 s on 16 vCPUs (AMD EPYC).", "Our DFT code, r²SCAN DFPT Γ-point phonons, permittivity and Born charges with their ground state (44 atoms, 24 k-points, further k-points of its own for the field's response): 12 min on 16 vCPUs (Intel Xeon).", "pydefect, finite-size charge corrections, 10 runs: 2 to 3 s each on 4 vCPUs, summing to 21 s.", "Its runs, timed or not, include those on the perfect crystal, and the semilocal search for the defect's structures."]}}